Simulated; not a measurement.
{"formula": "SmHoY2N4", "space_group": "P2/m", "property": "refractive index and optical absorption", "method": {"name": "r²SCAN by independent particles, moved to HSE06's gap, without excitons, local fields, phonons or spin–orbit coupling", "program": "our DFT code", "known_error": "We have no test with 4f electrons held in the core, and in our tests on 54 other crystals with direct gaps over 1.2 eV, it missed the refractive index measured below the gap by 3% on average."}, "notes": ["The onsets share the error of HSE06's gap. In our tests on six semiconductors with 4f electrons in the core, HSE06's gap was narrower than the measured one, mostly an edge of absorption, by 0.35 eV on average and by up to 0.6.", "The remaining notes are on the crystal's structure and ground state.", "Sm and Ho are calculated as trivalent, with their 4f electrons held in the core, so those moments and levels are left out. Their PAW files are pslibrary's, regenerated with an added f projector that was set by agreement with VASP.", "Sm's empty 4f level may really lie below the conduction band, and narrow the gap."], "caution": "Some of these results are doubtful; see the notes after them.", "values": {"refractive_index_at_long_wavelengths": 3.06, "electronic_permittivity": 9.38, "refractive_index_at_589_nm": 2.91, "refractive_index_at_589_nm_by_polarisation": {"at 34° from a": 2.9, "at 53° from c": 2.92, "along b": 2.92}, "birefringence_at_long_wavelengths": 0.006, "birefringence_at_589_nm": 0.021, "abbe_number": null, "onset_of_direct_absorption_at_1_per_μm_eV": 1.17, "onset_above_band_gap_eV": 0.27, "onset_of_direct_absorption_at_10_per_μm_eV": 1.38, "direct_absorption_at_589_nm_per_μm": 20, "efficiency_of_an_ideal_solar_cell_0.5_μm_thick_by_direct_absorption_percent": 24.6}, "structure": {"cell": {"a": 6.034, "b": 3.483, "c": 6.034, "beta": 109.47}, "sites": [["Sm", "1a", 0, 0, 0], ["Ho", "1f", 0, 0.5, 0.5], ["Y", "1e", 0.5, 0.5, 0], ["Y", "1g", 0.5, 0, 0.5], ["N", "2m", 0.2508, 0, 0.7464], ["N", "2n", 0.2538, 0.5, 0.2553]], "relaxed_in": "r²SCAN", "starting_structure": "a calculated one from the Alexandria database"}, "ground_state": {"method": "r²SCAN", "program": "our DFT code", "energy_above_hull_meV_per_atom": 13, "magnetic_order_without_4f_moments": "none"}, "notes_on_the_results": {"notes": ["Every transition is moved up by 0.50 eV, which makes the least direct gap 0.91 eV, as in HSE06. That is also its band gap.", "The transition across r²SCAN's least direct gap, at Γ, is weak: its Kane energy 2|p|²/m is 0.10 eV, as a mean over polarisations. That is summed over the 3 transitions within about 0.03 eV of the lowest. The first transition at that point whose mean Kane energy is 1 eV or more lies 0.37 eV higher.", "The polarisations' onsets lie close together: their spread, from where one reaches 1 per μm to where all do, is 0.05 eV.", "Up to 8 eV, the mean ε₂, smoothed by 0.1 eV, has a peak of 6.0 at 1.7 eV.", "Light of 589 nm lies above the direct gap, so the index there is the real part of a complex one, which we haven't tested and which can change fast with the wavelength. The mean index doesn't rise from 656 nm to 486, where it is 3.05 and 2.72, so it has no Abbe number.", "Sunlight (AM1.5G) offers 52.1 mA/cm² above the band gap of 0.91 eV, of which a film 500 nm thick on a mirror, with no reflection at its front, absorbs 43.4. With only the radiative loss of a perfect absorber with that gap, a film's efficiency would be 24.6%. That is as uncertain as the absorption near the edge.", "The shift exceeds the gap that it corrects, so the strength of the absorption near the edge is uncertain. The 4f electrons of Sm and Ho are held in the core, so every transition from or to them is missing, and the real crystal can absorb light below these onsets.", "The remaining notes are on the crystal's structure and ground state.", "In r²SCAN, a gap as narrow as this crystal's is often half the real one, or less."]}, "run_times": {"this_property": ["Our DFT code, HSE06 single point with band energies (8 atoms, 128 k-points, bands at 2 k-points): 1.7 min on 16 vCPUs (Intel Xeon).", "Our DFT code, r²SCAN single point with independent-particle optics (8 atoms, 250 k-points, 78 bands, k·p interpolation between the k-points): 1.7 min on 4 vCPUs (Intel Xeon).", "Our DFT code, r²SCAN single point with independent-particle optics (8 atoms, 250 k-points, 1 k-point for the optics, 30 empty bands): 26 s on 4 vCPUs (Intel Xeon).", "Together these used 36 vCPU-minutes."]}}